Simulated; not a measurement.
{"formula": "Ca2Y3Mg2", "space_group": "Cmmm", "property": "electric field gradients and quadrupole couplings", "method": {"name": "r²SCAN", "program": "dft", "known_error": "In our tests on 74 crystals, none a known magnet or with a U, 83 quadrupole couplings lay typically 10% from the measured ones, but small ones can be far off, and in four salts with nearly degenerate d orbitals Fe's Mössbauer splittings were mostly 1.6 to 3 times too large."}, "notes": ["The gradients are for atoms at rest. Vzz is the tensor's principal value of largest size. A coupling is the size of eQVzz/h, for the isotope's tabulated quadrupole moment Q (Stone, IAEA, INDC(NDS)-0833, 2021). A site's number counts its element's sites in the structure's order."], "caution": "Some of these results are doubtful; see the notes after them.", "structure": {"cell": {"a": 3.841, "b": 32.317, "c": 3.721}, "sites": [["Ca", "4i", 0, 0.1987, 0], ["Y", "2c", 0.5, 0, 0.5], ["Y", "4i", 0, 0.0738, 0], ["Mg", "4j", 0, 0.3668, 0.5]], "relaxed_in": "r²SCAN", "starting_structure": "a calculated one from the Alexandria database"}, "values": {"sites": {"Ca": {"Vzz_1e21_V_per_m2": 0.68, "asymmetry": 0.19, "isotope": "43Ca", "quadrupole_coupling_size_MHz": 0.668, "highest_NQR_line_MHz": 0.143}, "Y1": {"Vzz_1e21_V_per_m2": 2.26, "asymmetry": 0.64}, "Y2": {"Vzz_1e21_V_per_m2": -1.21, "asymmetry": 0.07}, "Mg": {"Vzz_1e21_V_per_m2": 0.2, "asymmetry": 0.42, "Vzz_axis": "along b", "isotope": "25Mg", "quadrupole_coupling_size_MHz": 0.969, "highest_NQR_line_MHz": 0.281}}}, "ground_state": {"method": "r²SCAN", "program": "dft", "energy_above_hull_meV_per_atom": 78, "magnetic_order": "ferromagnetic", "kind_of_order_is_decided_in_this_method": false}, "notes_on_the_results": {"notes": ["The run for the nuclei lost most of the crystal's weak moments, so its values aren't those of the magnetic state.", "At Ca, Y1 and Y2, a coarser mesh of k-points may change the gradient by up to a quarter, or by 0.04 × 10²¹ V/m² where it is small.", "The remaining notes are on the crystal's structure and ground state.", "The magnetic order is undecided, since the lowest states are too close to rank with confidence. DFT often gives a metal weak moments that the real one lacks, so this one's may not be real."]}, "run_times": {"this_property": ["r²SCAN single point with electric field gradients, 2 runs (7 atoms, spin-polarised): 1.8 min (792 k-points) and 2.5 min (1,792 k-points) on 16 vCPUs (AMD EPYC)."]}}